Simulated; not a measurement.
{"formula": "Ta2Ru5As", "space_group": "Pbam", "property": "electric field gradients and quadrupole couplings", "method": {"name": "r²SCAN", "program": "dft", "known_error": "In our tests on 74 crystals, 83 quadrupole couplings of various elements lay typically 10% from the measured ones, and within 25% four times in five, though small ones can be far off."}, "notes": ["The gradients are for atoms at rest. Vzz is the tensor's principal value of largest size. A coupling is the size of eQVzz/h, for the isotope's tabulated quadrupole moment Q (Stone, IAEA, INDC(NDS)-0833, 2021). A site's number counts its element's sites in the structure's order.", "Spin–orbit coupling is left out, which can move the gradients at and beside Ta. In our tests it moved some heavy elements' by next to nothing, and Bi's in Bi₂Se₃ by over half."], "caution": "Some of these results are doubtful; see the notes after them.", "structure": {"cell": {"a": 5.421, "b": 10.609, "c": 4.046}, "sites": [["Ta", "4g", 0.1631, 0.1434, 0], ["Ru", "2b", 0, 0, 0.5], ["Ru", "4g", 0.1775, 0.3942, 0], ["Ru", "4h", 0.0825, 0.7492, 0.5], ["As", "2d", 0, 0.5, 0.5]], "relaxed_in": "r²SCAN", "starting_structure": "a guess, made by putting other elements into another crystal's structure, and relaxing or resizing it with learned potentials"}, "values": {"sites": {"Ta": {"Vzz_1e21_V_per_m2": -9.79, "asymmetry": 0.06, "isotope": "181Ta", "quadrupole_coupling_size_MHz": 750, "highest_NQR_line_MHz": 161}, "Ru1": {"Vzz_1e21_V_per_m2": 9.04, "asymmetry": 0.26, "isotope": "101Ru", "quadrupole_coupling_size_MHz": 101, "highest_NQR_line_MHz": 29.8}, "Ru2": {"Vzz_1e21_V_per_m2": 2.43, "asymmetry": 0.82, "isotope": "101Ru", "quadrupole_coupling_size_MHz": 27.1, "highest_NQR_line_MHz": 7.38}, "Ru3": {"Vzz_1e21_V_per_m2": 5.76, "asymmetry": 0.27, "isotope": "101Ru", "quadrupole_coupling_size_MHz": 64.1, "highest_NQR_line_MHz": 19.0}, "As": {"Vzz_1e21_V_per_m2": 10.7, "asymmetry": 0.57, "Vzz_axis": "at 86° to its shortest bond (to Ru)", "isotope": "75As", "quadrupole_coupling_size_MHz": 80.1, "highest_NQR_line_MHz": 42.1}}}, "ground_state": {"method": "r²SCAN", "program": "dft", "energy_above_hull_meV_per_atom": 0, "magnetic_order": "none"}, "notes_on_the_results": {"notes": ["By Löwdin's projections, As's p orbital along the axis of Vzz holds 1.12 electrons, and the two across it 1.19 each on average. These counts move charge from anions to cations, so they compare only between sites with like neighbours, and to about 0.03 electron. In our tests an imbalance of under 0.2 electron followed the gradient poorly.", "At Ta, Ru1, Ru2 and Ru3, a coarser mesh of k-points may change the gradient by up to a quarter, or by 0.04 × 10²¹ V/m² where it is small.", "Where the asymmetry is near 1, Vzz's sign and axis say little."]}, "run_times": {"this_property": ["r²SCAN single point with electric field gradients, 2 runs (16 atoms): 14 s (800 k-points) and 14 s (378 k-points) on 16 vCPUs (AMD EPYC).", "r²SCAN single point (16 atoms, 378 k-points): 21 s on 16 vCPUs (AMD EPYC).", "Together these used 13 vCPU-minutes."]}}